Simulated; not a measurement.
{"material": "amorphous Ti₀.₉Ba₀.₁O₁.₆₃N₀.₁₈ on 4H-SiC", "family": "amorphous insulators on GaN and silicon carbide", "design": {"channel": "4H-SiC", "host": "Ti", "guest": "Ba", "share": 0.1, "nitrogen": 0.1}, "what": "one periodic stack of amorphous Ti₀.₉Ba₀.₁O₁.₆₃N₀.₁₈ and 4H-SiC(0001), with two interfaces", "formula": "Ba4Ti32C120H24N8O68Si120", "method": "Quenched from the melt with the learned potential PET-MAD, and partly relaxed in r²SCAN with the channel's inner planes held. The barriers use this stack's line-up, HSE06 edges for the channel, and dielectric-dependent PBE0 edges for the vibrating glass. The channel is two mirrored halves, whose backs are capped with hydrogen and face each other across a gap.", "check_against_measurements": {"summary": "Barriers for holes were compared with 18 photoemission values from three groups, mostly of simple oxides on GaN. A change of insulator within one group's values was 0.63 eV off, against 1.03 eV for predicting no change, but among the metal oxides alone it was hardly better than predicting no change. Barriers for electrons failed the same check (1.6 eV off, no better than no change), and oxynitrides, the interface's own dipole and the other properties are unchecked.", "properties": {"barrier for holes": {"bar": "missed, with an error in a change of 0.63 eV, where 0.5 was allowed and predicting no change gives 1.03", "least_change_taken_as_resolved": "0.65 eV"}}, "failed": {"barrier for electrons": "an error in a change of 1.63 eV, against a bar of 0.50 and 1.60 for predicting no change"}}, "known_limit": "Against 12 measured cases on GaN and SiC, ten of this method's conduction edges were within about 0.8 eV, as often high as low. MgO's was about 3 eV too low, and that of an oxide of Al and Ti 1.5 eV too high. So a change in the barrier for electrons between insulators was no better than predicting none.", "caveats": ["By our own rule, a cell is partly crystallised if its cations' strongest Bragg peak is over half a perfect crystal's. Glassy ones have 0.15 to 0.4 of it, and some lie between.", "The hybrid's gaps of these glasses can miss those of real films by about 2 eV either way. Silica's is 9.9 eV against a measured 8.9 (Afanas'ev and Stesmans, 2000), and MgO's barriers on GaN are 2.3 eV for holes and 0.1 for electrons, against a measured 1.2 and 2.8 (Supardan and colleagues, 2019)."], "quench_ps": 13.8, "partly_crystallised": false, "strongest_bragg_peak_of_the_cations": 0.206, "barriers_ev": {"electrons": -0.644, "holes": 1.641}, "r2scan_gap_at_one_k_point_ev": 1.789, "largest_force_left_ev_angstrom": 0.581, "structure_from_learned_potential": {"lattice_angstrom": [[9.228, 5.328, 0.0], [-9.228, 5.328, 0.0], [0.0, 0.0, 45.228]], "sites_fractional": [["Si", 0.9988, 0.5008, 0.6052], ["Si", 0.1645, 0.8333, 0.6049], ["Si", 0.9976, 0.0003, 0.6056], ["Si", 0.1662, 0.333, 0.6073], ["Si", 0.3315, 0.6677, 0.6063], ["Si", 0.3315, 0.1648, 0.6052], ["Si", 0.4971, 0.4992, 0.6068], ["Si", 0.6635, 0.8343, 0.607], ["Si", 0.4971, 0.9974, 0.6051], ["Si", 0.6695, 0.3326, 0.6066], ["Si", 0.8312, 0.6654, 0.6048], ["Si", 0.8345, 0.1666, 0.6056], ["C", 0.1655, 0.6669, 0.5918], ["C", 0.3321, 0.9988, 0.5912], ["C", 0.1662, 0.1664, 0.5919], ["C", 0.3319, 0.5008, 0.5928], ["C", 0.4975, 0.8324, 0.5918], ["C", 0.5011, 0.333, 0.5932], ["C", 0.6642, 0.6669, 0.5927], ["C", 0.831, 0.9994, 0.592], ["C", 0.6656, 0.1648, 0.5928], ["C", 0.8319, 0.4987, 0.5914], ["C", 0.9983, 0.8335, 0.5921], ["C", 0.9997, 0.334, 0.5922], ["Si", 0.1666, 0.6666, 0.5501], ["Si", 0.333, 0.9996, 0.5498], ["Si", 0.1666, 0.1668, 0.5504], ["Si", 0.333, 0.5002, 0.5508], ["Si", 0.4995, 0.833, 0.5502], ["Si", 0.5004, 0.3335, 0.5507], ["Si", 0.6658, 0.6668, 0.5506], ["Si", 0.8328, 0.9998, 0.5503], ["Si", 0.6665, 0.1664, 0.5504], ["Si", 0.8328, 0.4994, 0.55], ["Si", 0.9998, 0.8336, 0.5502], ["Si", 0.0001, 0.3334, 0.5505], ["C", 0.1667, 0.5, 0.5364], ["C", 0.3333, 0.8333, 0.5364], ["C", 0.1667, 1.0, 0.5364], ["C", 0.3333, 0.3333, 0.5364], ["C", 0.5, 0.6667, 0.5364], ["C", 0.5, 0.1667, 0.5364], ["C", 0.6667, 0.5, 0.5364], ["C", 0.8333, 0.8333, 0.5364], ["C", 0.6667, 1.0, 0.5364], ["C", 0.8333, 0.3333, 0.5364], ["C", 0.0, 0.6667, 0.5364], ["C", 0.0, 0.1667, 0.5364], ["Si", 0.1667, 0.5, 0.4946], ["Si", 0.3333, 0.8333, 0.4946], ["Si", 0.1667, 1.0, 0.4946], ["Si", 0.3333, 0.3333, 0.4946], ["Si", 0.5, 0.6667, 0.4946], ["Si", 0.5, 0.1667, 0.4946], ["Si", 0.6667, 0.5, 0.4946], ["Si", 0.8333, 0.8333, 0.4946], ["Si", 0.6667, 1.0, 0.4946], ["Si", 0.8333, 0.3333, 0.4946], ["Si", 0.0, 0.6667, 0.4946], ["Si", 0.0, 0.1667, 0.4946], ["C", 0.1667, 0.6667, 0.4806], ["C", 0.3333, 0.0, 0.4806], ["C", 0.1667, 0.1667, 0.4806], ["C", 0.3333, 0.5, 0.4806], ["C", 0.5, 0.8333, 0.4806], ["C", 0.5, 0.3333, 0.4806], ["C", 0.6667, 0.6667, 0.4806], ["C", 0.8333, 0.0, 0.4806], ["C", 0.6667, 0.1667, 0.4806], ["C", 0.8333, 0.5, 0.4806], ["C", 0.0, 0.8333, 0.4806], ["C", 0.0, 0.3333, 0.4806], ["Si", 0.1667, 0.6667, 0.4389], ["Si", 0.3333, 0.0, 0.4389], ["Si", 0.1667, 0.1667, 0.4389], ["Si", 0.3333, 0.5, 0.4389], ["Si", 0.5, 0.8333, 0.4389], ["Si", 0.5, 0.3333, 0.4389], ["Si", 0.6667, 0.6667, 0.4389], ["Si", 0.8333, 0.0, 0.4389], ["Si", 0.6667, 0.1667, 0.4389], ["Si", 0.8333, 0.5, 0.4389], ["Si", 0.0, 0.8333, 0.4389], ["Si", 0.0, 0.3333, 0.4389], ["C", 1.0, 0.5, 0.4251], ["C", 0.1667, 0.8333, 0.4251], ["C", 0.0, 0.0, 0.4251], ["C", 0.1667, 0.3333, 0.4251], ["C", 0.3333, 0.6667, 0.4251], ["C", 0.3333, 0.1667, 0.4251], ["C", 0.5, 0.5, 0.4251], ["C", 0.6667, 0.8333, 0.4251], ["C", 0.5, 1.0, 0.4251], ["C", 0.6667, 0.3333, 0.4251], ["C", 0.8333, 0.6667, 0.4251], ["C", 0.8333, 0.1667, 0.4251], ["Si", 1.0, 0.5, 0.3832], ["Si", 0.1667, 0.8333, 0.3832], ["Si", 0.0, 0.0, 0.3832], ["Si", 0.1667, 0.3333, 0.3832], ["Si", 0.3333, 0.6667, 0.3832], ["Si", 0.3333, 0.1667, 0.3832], ["Si", 0.5, 0.5, 0.3832], ["Si", 0.6667, 0.8333, 0.3832], ["Si", 0.5, 1.0, 0.3832], ["Si", 0.6667, 0.3333, 0.3832], ["Si", 0.8333, 0.6667, 0.3832], ["Si", 0.8333, 0.1667, 0.3832], ["C", 0.1667, 0.6667, 0.3693], ["C", 0.3333, 0.0, 0.3693], ["C", 0.1667, 0.1667, 0.3693], ["C", 0.3333, 0.5, 0.3693], ["C", 0.5, 0.8333, 0.3693], ["C", 0.5, 0.3333, 0.3693], ["C", 0.6667, 0.6667, 0.3693], ["C", 0.8333, 0.0, 0.3693], ["C", 0.6667, 0.1667, 0.3693], ["C", 0.8333, 0.5, 0.3693], ["C", 0.0, 0.8333, 0.3693], ["C", 0.0, 0.3333, 0.3693], ["H", 0.1667, 0.6667, 0.3456], ["H", 0.3333, 0.0, 0.3456], ["H", 0.1667, 0.1667, 0.3456], ["H", 0.3333, 0.5, 0.3456], ["H", 0.5, 0.8333, 0.3456], ["H", 0.5, 0.3333, 0.3456], ["H", 0.6667, 0.6667, 0.3456], ["H", 0.8333, 0.0, 0.3456], ["H", 0.6667, 0.1667, 0.3456], ["H", 0.8333, 0.5, 0.3456], ["H", 0.0, 0.8333, 0.3456], ["H", 0.0, 0.3333, 0.3456], ["Si", 0.9954, 0.5045, 0.9996], ["Si", 0.1725, 0.8409, 0.9977], ["Si", 0.9985, 0.0007, 0.0002], ["Si", 0.1653, 0.3378, 0.9986], ["Si", 0.3326, 0.6698, 0.9993], ["Si", 0.3325, 0.1703, 0.9999], ["Si", 0.5012, 0.5044, 0.9998], ["Si", 0.6701, 0.8342, 0.9998], ["Si", 0.5024, 0.0012, 0.9997], ["Si", 0.6654, 0.3334, 0.0012], ["Si", 0.8334, 0.6674, 0.0017], ["Si", 0.8304, 0.1689, 0.9984], ["C", 0.1663, 0.6707, 0.0132], ["C", 0.337, 0.0048, 0.0136], ["C", 0.1653, 0.1703, 0.0134], ["C", 0.3336, 0.5025, 0.0132], ["C", 0.5014, 0.834, 0.013], ["C", 0.4993, 0.3363, 0.0133], ["C", 0.6669, 0.6679, 0.0148], ["C", 0.8332, 0.0034, 0.0132], ["C", 0.6659, 0.1675, 0.0141], ["C", 0.8306, 0.5001, 0.015], ["C", 0.0022, 0.835, 0.0135], ["C", 0.998, 0.3361, 0.0128], ["Si", 0.1666, 0.6676, 0.0551], ["Si", 0.3339, 0.0006, 0.0553], ["Si", 0.1663, 0.1675, 0.0553], ["Si", 0.3332, 0.5004, 0.0553], ["Si", 0.5, 0.8332, 0.0552], ["Si", 0.4997, 0.3338, 0.0555], ["Si", 0.6664, 0.6668, 0.056], ["Si", 0.8333, 0.0008, 0.0553], ["Si", 0.6665, 0.1666, 0.0557], ["Si", 0.8332, 0.4999, 0.0562], ["Si", 0.0009, 0.8337, 0.0554], ["Si", 0.9997, 0.3336, 0.055], ["C", 0.1667, 0.5, 0.0695], ["C", 0.3333, 0.8333, 0.0695], ["C", 0.1667, 1.0, 0.0695], ["C", 0.3333, 0.3333, 0.0695], ["C", 0.5, 0.6667, 0.0695], ["C", 0.5, 0.1667, 0.0695], ["C", 0.6667, 0.5, 0.0695], ["C", 0.8333, 0.8333, 0.0695], ["C", 0.6667, 1.0, 0.0695], ["C", 0.8333, 0.3333, 0.0695], ["C", 0.0, 0.6667, 0.0695], ["C", 0.0, 0.1667, 0.0695], ["Si", 0.1667, 0.5, 0.1113], ["Si", 0.3333, 0.8333, 0.1113], ["Si", 0.1667, 1.0, 0.1113], ["Si", 0.3333, 0.3333, 0.1113], ["Si", 0.5, 0.6667, 0.1113], ["Si", 0.5, 0.1667, 0.1113], ["Si", 0.6667, 0.5, 0.1113], ["Si", 0.8333, 0.8333, 0.1113], ["Si", 0.6667, 1.0, 0.1113], ["Si", 0.8333, 0.3333, 0.1113], ["Si", 0.0, 0.6667, 0.1113], ["Si", 0.0, 0.1667, 0.1113], ["C", 0.1667, 0.6667, 0.1253], ["C", 0.3333, 0.0, 0.1253], ["C", 0.1667, 0.1667, 0.1253], ["C", 0.3333, 0.5, 0.1253], ["C", 0.5, 0.8333, 0.1253], ["C", 0.5, 0.3333, 0.1253], ["C", 0.6667, 0.6667, 0.1253], ["C", 0.8333, 0.0, 0.1253], ["C", 0.6667, 0.1667, 0.1253], ["C", 0.8333, 0.5, 0.1253], ["C", 0.0, 0.8333, 0.1253], ["C", 0.0, 0.3333, 0.1253], ["Si", 0.1667, 0.6667, 0.167], ["Si", 0.3333, 0.0, 0.167], ["Si", 0.1667, 0.1667, 0.167], ["Si", 0.3333, 0.5, 0.167], ["Si", 0.5, 0.8333, 0.167], ["Si", 0.5, 0.3333, 0.167], ["Si", 0.6667, 0.6667, 0.167], ["Si", 0.8333, 0.0, 0.167], ["Si", 0.6667, 0.1667, 0.167], ["Si", 0.8333, 0.5, 0.167], ["Si", 0.0, 0.8333, 0.167], ["Si", 0.0, 0.3333, 0.167], ["C", 1.0, 0.5, 0.1808], ["C", 0.1667, 0.8333, 0.1808], ["C", 0.0, 0.0, 0.1808], ["C", 0.1667, 0.3333, 0.1808], ["C", 0.3333, 0.6667, 0.1808], ["C", 0.3333, 0.1667, 0.1808], ["C", 0.5, 0.5, 0.1808], ["C", 0.6667, 0.8333, 0.1808], ["C", 0.5, 1.0, 0.1808], ["C", 0.6667, 0.3333, 0.1808], ["C", 0.8333, 0.6667, 0.1808], ["C", 0.8333, 0.1667, 0.1808], ["Si", 1.0, 0.5, 0.2227], ["Si", 0.1667, 0.8333, 0.2227], ["Si", 0.0, 0.0, 0.2227], ["Si", 0.1667, 0.3333, 0.2227], ["Si", 0.3333, 0.6667, 0.2227], ["Si", 0.3333, 0.1667, 0.2227], ["Si", 0.5, 0.5, 0.2227], ["Si", 0.6667, 0.8333, 0.2227], ["Si", 0.5, 1.0, 0.2227], ["Si", 0.6667, 0.3333, 0.2227], ["Si", 0.8333, 0.6667, 0.2227], ["Si", 0.8333, 0.1667, 0.2227], ["C", 0.1667, 0.6667, 0.2366], ["C", 0.3333, 0.0, 0.2366], ["C", 0.1667, 0.1667, 0.2366], ["C", 0.3333, 0.5, 0.2366], ["C", 0.5, 0.8333, 0.2366], ["C", 0.5, 0.3333, 0.2366], ["C", 0.6667, 0.6667, 0.2366], ["C", 0.8333, 0.0, 0.2366], ["C", 0.6667, 0.1667, 0.2366], ["C", 0.8333, 0.5, 0.2366], ["C", 0.0, 0.8333, 0.2366], ["C", 0.0, 0.3333, 0.2366], ["H", 0.1667, 0.6667, 0.2603], ["H", 0.3333, 0.0, 0.2603], ["H", 0.1667, 0.1667, 0.2603], ["H", 0.3333, 0.5, 0.2603], ["H", 0.5, 0.8333, 0.2603], ["H", 0.5, 0.3333, 0.2603], ["H", 0.6667, 0.6667, 0.2603], ["H", 0.8333, 0.0, 0.2603], ["H", 0.6667, 0.1667, 0.2603], ["H", 0.8333, 0.5, 0.2603], ["H", 0.0, 0.8333, 0.2603], ["H", 0.0, 0.3333, 0.2603], ["O", 0.8193, 0.3758, 0.6977], ["Ti", 0.6072, 0.0083, 0.737], ["O", 0.844, 0.169, 0.6423], ["Ti", 0.1512, 0.5403, 0.7824], ["O", 0.7863, 0.3306, 0.9115], ["Ti", 0.033, 0.1682, 0.6648], ["O", 0.1838, 0.7035, 0.7473], ["O", 0.0962, 0.0828, 0.6951], ["O", 0.8086, 0.1642, 0.9626], ["O", 0.0504, 0.1011, 0.8578], ["O", 0.4843, 0.8187, 0.739], ["O", 0.9114, 0.184, 0.6959], ["Ti", 0.2972, 0.0889, 0.7824], ["O", 0.0888, 0.3571, 0.8002], ["O", 0.6953, 0.3365, 0.6431], ["O", 0.1543, 0.1437, 0.9123], ["Ti", 0.0079, 0.9491, 0.8294], ["Ti", 0.33, 0.9965, 0.662], ["O", 0.0548, 0.6239, 0.7987], ["O", 0.7648, 0.0985, 0.7604], ["O", 0.3197, 0.666, 0.9629], ["O", 0.6205, 0.0228, 0.6951], ["N", 0.1991, 0.8749, 0.9603], ["O", 0.5123, 0.7725, 0.8526], ["O", 0.3061, 0.8235, 0.688], ["Ti", 0.474, 0.6352, 0.8209], ["O", 0.4699, 0.1876, 0.8057], ["O", 0.1912, 0.4038, 0.8565], ["Ti", 0.2399, 0.3146, 0.7779], ["O", 0.1375, 0.9207, 0.8521], ["O", 0.4869, 0.4893, 0.6427], ["N", 0.8956, 0.6408, 0.7471], ["O", 0.1267, 0.531, 0.6984], ["O", 0.9242, 0.0571, 0.8087], ["O", 0.3198, 0.1748, 0.9637], ["Ti", 0.0474, 0.2657, 0.8396], ["O", 0.3945, 0.4331, 0.8068], ["O", 0.5129, 0.5178, 0.9628], ["O", 0.9857, 0.0016, 0.6416], ["Ti", 0.808, 0.5074, 0.6666], ["O", 0.3571, 0.0733, 0.6995], ["Ba", 0.3484, 0.4168, 0.9064], ["Ti", 0.674, 0.1366, 0.932], ["O", 0.2253, 0.1754, 0.8092], ["O", 0.3104, 0.6402, 0.8083], ["O", 0.9999, 0.5159, 0.6416], ["O", 0.1581, 0.5181, 0.9083], ["Ti", 0.1987, 0.0734, 0.879], ["O", 0.2239, 0.9559, 0.9077], ["Ti", 0.906, 0.0474, 0.7695], ["Ti", 0.8061, 0.478, 0.9413], ["Ti", 0.4464, 0.3155, 0.83], ["O", 0.7386, 0.555, 0.8004], ["O", 0.8185, 0.6501, 0.9654], ["Ti", 0.7767, 0.1989, 0.6789], ["O", 0.8871, 0.2946, 0.8484], ["O", 0.6496, 0.354, 0.8465], ["O", 0.9849, 0.6548, 0.6872], ["Ba", 0.768, 0.3169, 0.7933], ["O", 0.8933, 0.5614, 0.8624], ["N", 0.19, 0.9513, 0.7447], ["N", 0.5857, 0.7059, 0.7869], ["O", 0.1669, 0.3592, 0.9623], ["Ti", 0.7411, 0.6667, 0.7664], ["N", 0.1575, 0.3191, 0.6444], ["O", 0.0809, 0.9056, 0.7952], ["N", 0.639, 0.8356, 0.6443], ["O", 0.3605, 0.2355, 0.8652], ["O", 0.6693, 0.3343, 0.9644], ["Ti", 0.1638, 0.0301, 0.9434], ["O", 0.3253, 0.6817, 0.643], ["Ti", 0.2531, 0.1543, 0.7188], ["O", 0.3552, 0.3344, 0.7007], ["O", 0.6837, 0.8192, 0.9641], ["Ti", 0.9772, 0.5247, 0.7233], ["Ti", 0.1491, 0.5142, 0.9461], ["O", 0.5814, 0.6984, 0.9094], ["Ti", 0.3585, 0.9279, 0.9319], ["N", 0.3411, 0.24, 0.7575], ["Ba", 0.1866, 0.6828, 0.86], ["Ti", 0.7964, 0.3707, 0.8702], ["Ti", 0.3097, 0.8974, 0.7288], ["Ti", 0.5566, 0.8346, 0.8908], ["O", 0.7246, 0.5553, 0.9169], ["O", 0.0035, 0.9952, 0.9642], ["O", 0.8387, 0.8657, 0.7543], ["Ti", 0.4748, 0.6481, 0.7525], ["O", 0.8404, 0.7848, 0.8392], ["O", 0.6896, 0.0179, 0.9048], ["O", 0.6748, 0.526, 0.6871], ["O", 0.8299, 0.6546, 0.6407], ["O", 0.3313, 0.1429, 0.6413], ["O", 0.6001, 0.5896, 0.7384], ["Ba", 0.8631, 0.8226, 0.6937], ["Ti", 0.0614, 0.7594, 0.7685], ["O", 0.5129, 0.9975, 0.9632], ["O", 0.4739, 0.049, 0.7505], ["Ti", 0.7482, 0.5882, 0.8403], ["O", 0.558, 0.535, 0.8475], ["N", 0.9833, 0.513, 0.9614], ["Ti", 0.6647, 0.6625, 0.9422], ["O", 0.4873, 0.6646, 0.6925], ["O", 0.0767, 0.1746, 0.7537], ["O", 0.2875, 0.4965, 0.7578], ["O", 0.9813, 0.4254, 0.7538], ["Ti", 0.4885, 0.4966, 0.6828], ["O", 0.172, 0.839, 0.6417], ["Ti", 0.5016, 0.8163, 0.6685], ["O", 0.501, 0.1076, 0.9177], ["O", 0.4839, 0.9913, 0.6424], ["O", 0.3863, 0.8124, 0.9043], ["Ti", 0.1471, 0.647, 0.6695]]}, "structure_after_r2scan": {"lattice_angstrom": [[9.228, 5.328, 0.0], [-9.228, 5.328, 0.0], [0.0, 0.0, 45.228]], "sites_fractional": [["Si", 0.9986, 0.4992, 0.6052], ["Si", 0.1648, 0.8322, 0.6054], ["Si", 0.9971, 0.9985, 0.6052], ["Si", 0.1665, 0.3304, 0.6075], ["Si", 0.3316, 0.6655, 0.606], ["Si", 0.332, 0.1629, 0.6054], ["Si", 0.4976, 0.4971, 0.6065], ["Si", 0.6642, 0.8331, 0.6069], ["Si", 0.4977, 0.9966, 0.6054], ["Si", 0.6685, 0.3321, 0.6058], ["Si", 0.8313, 0.6633, 0.6053], ["Si", 0.8341, 0.1658, 0.6056], ["C", 0.1656, 0.6658, 0.592], ["C", 0.3324, 0.9973, 0.5914], ["C", 0.1664, 0.1644, 0.592], ["C", 0.3322, 0.499, 0.5928], ["C", 0.4977, 0.8314, 0.5919], ["C", 0.5, 0.3313, 0.5928], ["C", 0.6649, 0.6654, 0.5928], ["C", 0.8311, 0.9988, 0.5919], ["C", 0.6656, 0.164, 0.5928], ["C", 0.8323, 0.4981, 0.5912], ["C", 0.9981, 0.8316, 0.5923], ["C", 1.0, 0.3327, 0.5925], ["Si", 0.1666, 0.6666, 0.5502], ["Si", 0.333, 0.9992, 0.55], ["Si", 0.1667, 0.1664, 0.5504], ["Si", 0.3329, 0.4997, 0.5507], ["Si", 0.4995, 0.8329, 0.5503], ["Si", 0.5001, 0.3331, 0.5505], ["Si", 0.6661, 0.6665, 0.5507], ["Si", 0.8326, 0.9997, 0.5503], ["Si", 0.6665, 0.166, 0.5504], ["Si", 0.833, 0.4995, 0.55], ["Si", 0.9998, 0.8331, 0.5503], ["Si", 0.0002, 0.3332, 0.5505], ["C", 0.1667, 0.5, 0.5364], ["C", 0.3333, 0.8333, 0.5364], ["C", 0.1667, 1.0, 0.5364], ["C", 0.3333, 0.3333, 0.5364], ["C", 0.5, 0.6667, 0.5364], ["C", 0.5, 0.1667, 0.5364], ["C", 0.6667, 0.5, 0.5364], ["C", 0.8333, 0.8333, 0.5364], ["C", 0.6667, 1.0, 0.5364], ["C", 0.8333, 0.3333, 0.5364], ["C", 0.0, 0.6667, 0.5364], ["C", 0.0, 0.1667, 0.5364], ["Si", 0.1667, 0.5, 0.4946], ["Si", 0.3333, 0.8333, 0.4946], ["Si", 0.1667, 1.0, 0.4946], ["Si", 0.3333, 0.3333, 0.4946], ["Si", 0.5, 0.6667, 0.4946], ["Si", 0.5, 0.1667, 0.4946], ["Si", 0.6667, 0.5, 0.4946], ["Si", 0.8333, 0.8333, 0.4946], ["Si", 0.6667, 1.0, 0.4946], ["Si", 0.8333, 0.3333, 0.4946], ["Si", 0.0, 0.6667, 0.4946], ["Si", 0.0, 0.1667, 0.4946], ["C", 0.1667, 0.6667, 0.4806], ["C", 0.3333, 0.0, 0.4806], ["C", 0.1667, 0.1667, 0.4806], ["C", 0.3333, 0.5, 0.4806], ["C", 0.5, 0.8333, 0.4806], ["C", 0.5, 0.3333, 0.4806], ["C", 0.6667, 0.6667, 0.4806], ["C", 0.8333, 0.0, 0.4806], ["C", 0.6667, 0.1667, 0.4806], ["C", 0.8333, 0.5, 0.4806], ["C", 0.0, 0.8333, 0.4806], ["C", 0.0, 0.3333, 0.4806], ["Si", 0.1667, 0.6667, 0.4389], ["Si", 0.3333, 0.0, 0.4389], ["Si", 0.1667, 0.1667, 0.4389], ["Si", 0.3333, 0.5, 0.4389], ["Si", 0.5, 0.8333, 0.4389], ["Si", 0.5, 0.3333, 0.4389], ["Si", 0.6667, 0.6667, 0.4389], ["Si", 0.8333, 0.0, 0.4389], ["Si", 0.6667, 0.1667, 0.4389], ["Si", 0.8333, 0.5, 0.4389], ["Si", 0.0, 0.8333, 0.4389], ["Si", 0.0, 0.3333, 0.4389], ["C", 1.0, 0.5, 0.4251], ["C", 0.1667, 0.8333, 0.4251], ["C", 0.0, 0.0, 0.4251], ["C", 0.1667, 0.3333, 0.4251], ["C", 0.3333, 0.6667, 0.4251], ["C", 0.3333, 0.1667, 0.4251], ["C", 0.5, 0.5, 0.4251], ["C", 0.6667, 0.8333, 0.4251], ["C", 0.5, 1.0, 0.4251], ["C", 0.6667, 0.3333, 0.4251], ["C", 0.8333, 0.6667, 0.4251], ["C", 0.8333, 0.1667, 0.4251], ["Si", 1.0, 0.5, 0.3832], ["Si", 0.1667, 0.8333, 0.3832], ["Si", 0.0, 0.0, 0.3832], ["Si", 0.1667, 0.3333, 0.3832], ["Si", 0.3333, 0.6667, 0.3832], ["Si", 0.3333, 0.1667, 0.3832], ["Si", 0.5, 0.5, 0.3832], ["Si", 0.6667, 0.8333, 0.3832], ["Si", 0.5, 1.0, 0.3832], ["Si", 0.6667, 0.3333, 0.3832], ["Si", 0.8333, 0.6667, 0.3832], ["Si", 0.8333, 0.1667, 0.3832], ["C", 0.1667, 0.6667, 0.3693], ["C", 0.3333, 0.0, 0.3693], ["C", 0.1667, 0.1667, 0.3693], ["C", 0.3333, 0.5, 0.3693], ["C", 0.5, 0.8333, 0.3693], ["C", 0.5, 0.3333, 0.3693], ["C", 0.6667, 0.6667, 0.3693], ["C", 0.8333, 0.0, 0.3693], ["C", 0.6667, 0.1667, 0.3693], ["C", 0.8333, 0.5, 0.3693], ["C", 0.0, 0.8333, 0.3693], ["C", 0.0, 0.3333, 0.3693], ["H", 0.1667, 0.6667, 0.3456], ["H", 0.3333, 0.0, 0.3456], ["H", 0.1667, 0.1667, 0.3456], ["H", 0.3333, 0.5, 0.3456], ["H", 0.5, 0.8333, 0.3456], ["H", 0.5, 0.3333, 0.3456], ["H", 0.6667, 0.6667, 0.3456], ["H", 0.8333, 0.0, 0.3456], ["H", 0.6667, 0.1667, 0.3456], ["H", 0.8333, 0.5, 0.3456], ["H", 0.0, 0.8333, 0.3456], ["H", 0.0, 0.3333, 0.3456], ["Si", 0.9977, 0.5035, 0.9998], ["Si", 0.1734, 0.8402, 0.9983], ["Si", 0.0002, 0.0001, 0.0002], ["Si", 0.1668, 0.3369, 0.9989], ["Si", 0.3331, 0.669, 0.9993], ["Si", 0.3333, 0.1695, 0.0002], ["Si", 0.5023, 0.5035, 0.0002], ["Si", 0.6712, 0.8332, 0.0001], ["Si", 0.5036, 0.0005, 0.0003], ["Si", 0.6663, 0.3326, 0.0012], ["Si", 0.835, 0.6666, 0.0023], ["Si", 0.8312, 0.1674, 0.9989], ["C", 0.1674, 0.6699, 0.0134], ["C", 0.3381, 0.0045, 0.0138], ["C", 0.1663, 0.1695, 0.0135], ["C", 0.3347, 0.5022, 0.0131], ["C", 0.5022, 0.8329, 0.0132], ["C", 0.5003, 0.3355, 0.0133], ["C", 0.6681, 0.6672, 0.015], ["C", 0.8346, 0.0024, 0.0133], ["C", 0.6669, 0.1672, 0.0142], ["C", 0.8321, 0.4992, 0.015], ["C", 0.003, 0.8346, 0.0136], ["C", 0.9992, 0.3349, 0.0128], ["Si", 0.1666, 0.6674, 0.0552], ["Si", 0.3341, 0.0006, 0.0554], ["Si", 0.1663, 0.1674, 0.0554], ["Si", 0.3335, 0.5004, 0.0552], ["Si", 0.5001, 0.8327, 0.0553], ["Si", 0.4998, 0.3335, 0.0556], ["Si", 0.6665, 0.6666, 0.0561], ["Si", 0.8336, 0.0006, 0.0553], ["Si", 0.6666, 0.1666, 0.0558], ["Si", 0.8333, 0.4996, 0.0562], ["Si", 0.001, 0.8335, 0.0555], ["Si", 0.9997, 0.3333, 0.055], ["C", 0.1667, 0.5, 0.0695], ["C", 0.3333, 0.8333, 0.0695], ["C", 0.1667, 1.0, 0.0695], ["C", 0.3333, 0.3333, 0.0695], ["C", 0.5, 0.6667, 0.0695], ["C", 0.5, 0.1667, 0.0695], ["C", 0.6667, 0.5, 0.0695], ["C", 0.8333, 0.8333, 0.0695], ["C", 0.6667, 1.0, 0.0695], ["C", 0.8333, 0.3333, 0.0695], ["C", 0.0, 0.6667, 0.0695], ["C", 0.0, 0.1667, 0.0695], ["Si", 0.1667, 0.5, 0.1113], ["Si", 0.3333, 0.8333, 0.1113], ["Si", 0.1667, 1.0, 0.1113], ["Si", 0.3333, 0.3333, 0.1113], ["Si", 0.5, 0.6667, 0.1113], ["Si", 0.5, 0.1667, 0.1113], ["Si", 0.6667, 0.5, 0.1113], ["Si", 0.8333, 0.8333, 0.1113], ["Si", 0.6667, 1.0, 0.1113], ["Si", 0.8333, 0.3333, 0.1113], ["Si", 0.0, 0.6667, 0.1113], ["Si", 0.0, 0.1667, 0.1113], ["C", 0.1667, 0.6667, 0.1253], ["C", 0.3333, 0.0, 0.1253], ["C", 0.1667, 0.1667, 0.1253], ["C", 0.3333, 0.5, 0.1253], ["C", 0.5, 0.8333, 0.1253], ["C", 0.5, 0.3333, 0.1253], ["C", 0.6667, 0.6667, 0.1253], ["C", 0.8333, 0.0, 0.1253], ["C", 0.6667, 0.1667, 0.1253], ["C", 0.8333, 0.5, 0.1253], ["C", 0.0, 0.8333, 0.1253], ["C", 0.0, 0.3333, 0.1253], ["Si", 0.1667, 0.6667, 0.167], ["Si", 0.3333, 0.0, 0.167], ["Si", 0.1667, 0.1667, 0.167], ["Si", 0.3333, 0.5, 0.167], ["Si", 0.5, 0.8333, 0.167], ["Si", 0.5, 0.3333, 0.167], ["Si", 0.6667, 0.6667, 0.167], ["Si", 0.8333, 0.0, 0.167], ["Si", 0.6667, 0.1667, 0.167], ["Si", 0.8333, 0.5, 0.167], ["Si", 0.0, 0.8333, 0.167], ["Si", 0.0, 0.3333, 0.167], ["C", 1.0, 0.5, 0.1808], ["C", 0.1667, 0.8333, 0.1808], ["C", 0.0, 0.0, 0.1808], ["C", 0.1667, 0.3333, 0.1808], ["C", 0.3333, 0.6667, 0.1808], ["C", 0.3333, 0.1667, 0.1808], ["C", 0.5, 0.5, 0.1808], ["C", 0.6667, 0.8333, 0.1808], ["C", 0.5, 1.0, 0.1808], ["C", 0.6667, 0.3333, 0.1808], ["C", 0.8333, 0.6667, 0.1808], ["C", 0.8333, 0.1667, 0.1808], ["Si", 1.0, 0.5, 0.2227], ["Si", 0.1667, 0.8333, 0.2227], ["Si", 0.0, 0.0, 0.2227], ["Si", 0.1667, 0.3333, 0.2227], ["Si", 0.3333, 0.6667, 0.2227], ["Si", 0.3333, 0.1667, 0.2227], ["Si", 0.5, 0.5, 0.2227], ["Si", 0.6667, 0.8333, 0.2227], ["Si", 0.5, 1.0, 0.2227], ["Si", 0.6667, 0.3333, 0.2227], ["Si", 0.8333, 0.6667, 0.2227], ["Si", 0.8333, 0.1667, 0.2227], ["C", 0.1667, 0.6667, 0.2366], ["C", 0.3333, 0.0, 0.2366], ["C", 0.1667, 0.1667, 0.2366], ["C", 0.3333, 0.5, 0.2366], ["C", 0.5, 0.8333, 0.2366], ["C", 0.5, 0.3333, 0.2366], ["C", 0.6667, 0.6667, 0.2366], ["C", 0.8333, 0.0, 0.2366], ["C", 0.6667, 0.1667, 0.2366], ["C", 0.8333, 0.5, 0.2366], ["C", 0.0, 0.8333, 0.2366], ["C", 0.0, 0.3333, 0.2366], ["H", 0.1667, 0.6667, 0.2603], ["H", 0.3333, 0.0, 0.2603], ["H", 0.1667, 0.1667, 0.2603], ["H", 0.3333, 0.5, 0.2603], ["H", 0.5, 0.8333, 0.2603], ["H", 0.5, 0.3333, 0.2603], ["H", 0.6667, 0.6667, 0.2603], ["H", 0.8333, 0.0, 0.2603], ["H", 0.6667, 0.1667, 0.2603], ["H", 0.8333, 0.5, 0.2603], ["H", 0.0, 0.8333, 0.2603], ["H", 0.0, 0.3333, 0.2603], ["O", 0.8201, 0.3552, 0.697], ["Ti", 0.6299, 0.9905, 0.7393], ["O", 0.8418, 0.1673, 0.6424], ["Ti", 0.1815, 0.5139, 0.7765], ["O", 0.7957, 0.3259, 0.9123], ["Ti", 0.0513, 0.1603, 0.6657], ["O", 0.2343, 0.704, 0.7487], ["O", 0.1162, 0.0633, 0.6927], ["O", 0.8103, 0.1614, 0.963], ["O", 0.0956, 0.1146, 0.8546], ["O", 0.5567, 0.8044, 0.7437], ["O", 0.9189, 0.1577, 0.6963], ["Ti", 0.3424, 0.0772, 0.7812], ["O", 0.1279, 0.3422, 0.799], ["O", 0.6893, 0.3386, 0.6422], ["O", 0.1712, 0.1425, 0.9108], ["Ti", 0.0522, 0.9521, 0.8272], ["Ti", 0.3341, 0.9969, 0.6629], ["O", 0.0973, 0.5972, 0.7983], ["O", 0.7972, 0.0948, 0.7589], ["O", 0.3184, 0.666, 0.9628], ["O", 0.6259, 0.003, 0.6972], ["N", 0.201, 0.8733, 0.9608], ["O", 0.5182, 0.7588, 0.854], ["O", 0.3083, 0.8166, 0.6875], ["Ti", 0.5058, 0.6194, 0.8258], ["O", 0.5068, 0.185, 0.8074], ["O", 0.2521, 0.4308, 0.8542], ["Ti", 0.2817, 0.2964, 0.7778], ["O", 0.1792, 0.9285, 0.8518], ["O", 0.4898, 0.4852, 0.6425], ["N", 0.9235, 0.6125, 0.7493], ["O", 0.1338, 0.5258, 0.6974], ["O", 0.9479, 0.0335, 0.8044], ["O", 0.3204, 0.1719, 0.9638], ["Ti", 0.1014, 0.2847, 0.8398], ["O", 0.4301, 0.4095, 0.8085], ["O", 0.5171, 0.5166, 0.9632], ["O", 0.9859, 0.9981, 0.6414], ["Ti", 0.8065, 0.4979, 0.6661], ["O", 0.3789, 0.0722, 0.7004], ["Ba", 0.3657, 0.4133, 0.9087], ["Ti", 0.6779, 0.133, 0.9325], ["O", 0.2305, 0.1341, 0.8035], ["O", 0.3731, 0.6301, 0.7988], ["O", 0.9981, 0.5113, 0.6416], ["O", 0.1566, 0.5071, 0.9072], ["Ti", 0.229, 0.0743, 0.8793], ["O", 0.2293, 0.9459, 0.9083], ["Ti", 0.9408, 0.0407, 0.766], ["Ti", 0.8109, 0.4761, 0.9416], ["Ti", 0.5061, 0.3197, 0.8338], ["O", 0.7924, 0.5554, 0.8042], ["O", 0.8234, 0.6484, 0.9659], ["Ti", 0.7829, 0.1766, 0.6801], ["O", 0.9415, 0.3087, 0.8497], ["O", 0.6941, 0.3482, 0.8485], ["O", 0.9829, 0.6402, 0.6883], ["Ba", 0.8106, 0.3186, 0.7948], ["O", 0.9296, 0.5671, 0.8665], ["N", 0.2039, 0.9353, 0.7451], ["N", 0.6428, 0.6984, 0.7965], ["O", 0.1701, 0.3587, 0.9625], ["Ti", 0.7751, 0.6638, 0.7705], ["N", 0.1614, 0.315, 0.6449], ["O", 0.1067, 0.8635, 0.7977], ["N", 0.645, 0.8346, 0.6444], ["O", 0.3963, 0.235, 0.8661], ["O", 0.6711, 0.3332, 0.9643], ["Ti", 0.1677, 0.0258, 0.9434], ["O", 0.3271, 0.6763, 0.6428], ["Ti", 0.2631, 0.1486, 0.7198], ["O", 0.3574, 0.3261, 0.7014], ["O", 0.6857, 0.8177, 0.9643], ["Ti", 0.9743, 0.5032, 0.7218], ["Ti", 0.1512, 0.51, 0.9453], ["O", 0.5858, 0.6926, 0.9102], ["Ti", 0.3624, 0.9197, 0.9333], ["N", 0.3879, 0.228, 0.757], ["Ba", 0.2155, 0.6862, 0.8587], ["Ti", 0.8417, 0.3741, 0.8724], ["Ti", 0.3251, 0.8919, 0.7283], ["Ti", 0.5654, 0.8308, 0.8921], ["O", 0.7323, 0.5554, 0.9172], ["O", 0.0086, 0.9948, 0.964], ["O", 0.8703, 0.8558, 0.753], ["Ti", 0.5012, 0.6378, 0.7651], ["O", 0.8856, 0.7943, 0.8423], ["O", 0.6964, 0.015, 0.9055], ["O", 0.6762, 0.5174, 0.6887], ["O", 0.8301, 0.65, 0.6414], ["O", 0.3338, 0.1415, 0.6416], ["O", 0.6221, 0.5758, 0.7473], ["Ba", 0.8558, 0.8138, 0.6914], ["Ti", 0.095, 0.7339, 0.7696], ["O", 0.5152, 0.9945, 0.9638], ["O", 0.4838, 0.0119, 0.7546], ["Ti", 0.7962, 0.6009, 0.8432], ["O", 0.5986, 0.5294, 0.8503], ["N", 0.9875, 0.5104, 0.9613], ["Ti", 0.6724, 0.6624, 0.9433], ["O", 0.4987, 0.6582, 0.6914], ["O", 0.1207, 0.1646, 0.7499], ["O", 0.3206, 0.4704, 0.7556], ["O", 0.0159, 0.4126, 0.7512], ["Ti", 0.4907, 0.4879, 0.6824], ["O", 0.1732, 0.8367, 0.6423], ["Ti", 0.504, 0.8064, 0.6681], ["O", 0.5017, 0.1004, 0.9185], ["O", 0.4861, 0.9896, 0.6429], ["O", 0.3946, 0.8056, 0.9051], ["Ti", 0.149, 0.6431, 0.6693]]}, "definitions": "The barrier for holes is the channel's valence edge less the insulator's, and that for electrons is the insulator's conduction edge less the channel's. By our own rule, the glass's valence edge passes over one filled level for every 20 anions, which in oxides usually puts it 0.2 to 0.7 eV under the highest, and with nitrogen can put it further. Its conduction edge passes over up to as many empty levels that are spread over fewer than ten atoms.", "run_times": ["r²SCAN and HSE06 on the channel's crystal (8 atoms): 8 s on 16 vCPUs (Intel Xeon).", "melt, quench and vibrations of the glass with PET-MAD, 6 runs (104 atoms): 1,143 to 1,700 s each on 4 vCPUs (Intel Xeon).", "r²SCAN relaxation of the glass in the DFT code, 6 runs (104 atoms): 230 to 716 s each on 16 vCPUs (AMD EPYC, Intel Xeon).", "levels of the glass in the DFT code, once with HSE06 and twice with dielectric-dependent PBE0, 6 runs (104 atoms): 308 to 1,973 s each on 16 vCPUs (AMD EPYC, Intel Xeon).", "melt and quench of the insulator on the channel with PET-MAD, 10 runs (280 atoms): 973 to 1,430 s each on 16 vCPUs (AMD EPYC, Intel Xeon).", "r²SCAN relaxation of the stack in the DFT code, 10 runs (376 atoms): 237 to 542 s each on 16 vCPUs (AMD EPYC, Intel Xeon)."]}